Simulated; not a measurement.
{"material": "Au(001) on W₅Si₃(101) (W₅Si₃ structure)", "family": "metal films on silicides and a germanide", "design": {"metal": "Au(001)", "substrate": "W5Si3(101)"}, "interface": "Au(001) on W₅Si₃(101) (W₅Si₃ structure)", "metal_structure": "fcc", "model": "A clean film on a clean face, at 0 K. It is strained to a common cell with at least six of its atoms to a layer, and never to a smaller one or a multiple of that, even where the two lattices match, so it usually meets the face at many different sites. The work of adhesion is the work to part them, or twice the metal's surface energy if that is less. The contact angle follows from it by the Young–Dupré equation.", "method": "r²SCAN+rVV10 with PAW at 450 eV, in the DFT code. The learned potential PET-MAD searched for the face's reconstruction and the film's placing, and DFT relaxed the lowest that it found, with the ceramic's lower half held and the film's outer layers rigid. There is no dipole correction. Each material's crystal and surface energy, and an insulator's band edges, were calculated once beforehand, and aren't among this design's timed runs.", "check_against_measurements": {"summary": "No measurement of wetting was found for these crystals, so the values are unchecked. On insulating oxides and halides, the same method's changes were 0.73 J/m² off, against 0.84 for predicting none.", "properties": {}}, "known_limit": "The work to part is the strained film's, while the metal's surface energy is the unstrained one. The contact angle, the cap on the work of adhesion and any interface energy therefore mix the two, and may be biased where the strain changes the film's area by over 5%, as it does in this cell. The size of that bias wasn't calculated.", "warnings": ["To fit the cell, the film is strained by over 7% in one direction, far more than a thick film would hold. The work to part is that strained film's, while the metal's surface energy, which sets the contact angle and caps the work of adhesion, is the unstrained one."], "caution": "Some of these results are doubtful; see the notes after them.", "work_of_adhesion_J_per_m2": 2.79, "work_to_part_J_per_m2": 2.95, "work_to_part_before_sides_relax_J_per_m2": 3.44, "work_to_part_by_PET_MAD_J_per_m2": 2.28, "given_back_as_sides_relax_J_per_m2": {"film": 0.33, "ceramic": 0.15}, "contact_angle_degrees": 0, "metal_surface_energy_J_per_m2": 1.39, "ceramic_surface_energy_mean_of_both_faces_J_per_m2": 2.68, "first_layer_above_highest_ceramic_atom_angstrom": 1.84, "first_layer_to_nearest_ceramic_atom": {"Au–W": {"least_angstrom": 2.62, "mean_angstrom": 2.85, "film_atoms": 13, "film_atoms_near_the_least": 10, "near_means_within_angstrom": 0.35}, "Au–Si": {"least_angstrom": 2.43, "mean_angstrom": 2.9, "film_atoms": 13, "film_atoms_near_the_least": 7, "near_means_within_angstrom": 0.35}}, "in_the_top_angstrom_of_a_cell_of_the_bare_face": "4 W and 3 Si", "area_angstrom2": 103.6, "film_principal_strains": [0.0324, -0.0816], "angle_as_laid_between_film_shortest_in_plane_bond_and_face_shortest_repeat_degrees": 11.0, "k_mesh": [3, 3, 1], "crystals": ["W₅Si₃ is indexed in I4/mcm, with a = 9.601 Å, c = 4.930 Å, as DFT relaxed it. It started from the Materials Project's entry mp-31219, which PET-MAD relaxed first."], "structure_relaxed_by_PET_MAD": {"cell_angstrom": [[6.381, 7.173, 0.0], [-8.064, 7.173, 0.0], [0.0, 0.0, 27.026]], "elements": ["W", "W", "Si", "Si", "W", "W", "Si", "Si", "W", "W", "W", "W", "Si", "Si", "W", "W", "W", "W", "Si", "Si", "W", "W", "Si", "Si", "W", "W", "W", "W", "Si", "Si", "W", "W", "W", "W", "Si", "Si", "W", "W", "Si", "Si", "W", "W", "W", "W", "Si", "Si", "W", "W", "W", "W", "Si", "Si", "W", "W", "Si", "Si", "W", "W", "W", "W", "Si", "Si", "W", "W", "Au", "Au", "Au", "Au", "Au", "Au", "Au", "Au", "Au", "Au", "Au", "Au", "Au", "Au", "Au", "Au", "Au", "Au", "Au", "Au", "Au", "Au", "Au", "Au", "Au", "Au", "Au", "Au", "Au", "Au", "Au", "Au", "Au", "Au", "Au", "Au", "Au", "Au", "Au", "Au", "Au", "Au", "Au", "Au", "Au", "Au", "Au", "Au", "Au", "Au", "Au", "Au"], "positions_angstrom": [[-4.353, 7.464, 5.5], [2.869, 7.464, 5.5], [0.559, 3.776, 5.663], [-0.282, 10.949, 5.663], [-1.621, 8.694, 5.99], [-0.779, 1.521, 5.99], [-3.872, 9.923, 5.598], [-3.03, 2.75, 5.598], [0.414, 6.308, 5.789], [-6.808, 6.308, 5.789], [2.89, 4.861, 6.21], [-4.333, 4.861, 6.21], [5.059, 6.233, 5.819], [-2.164, 6.233, 5.819], [-6.141, 9.03, 6.641], [1.081, 9.03, 6.641], [-2.36, 11.345, 7.206], [-1.519, 4.172, 7.206], [1.93, 6.823, 7.795], [-5.292, 6.823, 7.795], [-3.269, 8.324, 7.948], [3.953, 8.324, 7.948], [-4.627, 10.507, 8.071], [2.595, 10.507, 8.071], [-0.639, 6.922, 8.001], [-1.481, 14.095, 8.001], [1.049, 4.452, 8.242], [0.208, 11.625, 8.242], [-0.186, 2.312, 8.461], [-1.028, 9.485, 8.461], [3.961, 5.775, 8.833], [-3.261, 5.775, 8.833], [-6.003, 8.853, 9.459], [1.218, 8.834, 9.461], [-1.873, 12.308, 9.874], [-1.037, 5.141, 9.849], [-3.145, 10.143, 10.116], [-2.281, 2.959, 10.084], [2.599, 4.125, 10.264], [-4.641, 4.096, 10.238], [-1.48, 7.696, 10.308], [-0.601, 0.503, 10.302], [1.212, 6.283, 10.372], [-5.995, 6.274, 10.336], [-4.003, 7.781, 10.595], [3.242, 7.783, 10.597], [0.284, 3.313, 10.986], [-0.559, 10.469, 11.003], [4.078, 5.619, 11.702], [-3.161, 5.554, 11.646], [1.102, 1.239, 12.108], [0.271, 8.322, 12.079], [-4.834, 9.805, 12.211], [2.355, 9.765, 12.15], [1.749, 4.734, 12.636], [0.949, 11.738, 12.722], [-2.501, 8.358, 12.641], [4.856, 8.317, 12.623], [-0.528, 5.906, 12.376], [-1.205, 13.155, 12.442], [-2.498, 10.899, 12.671], [-1.682, 3.69, 12.628], [-5.012, 7.057, 12.932], [2.412, 7.254, 13.07], [4.306, 7.803, 15.231], [-0.156, 4.798, 14.903], [-2.484, 3.329, 14.925], [1.811, 6.743, 15.619], [-0.528, 7.662, 14.531], [-2.879, 6.155, 14.469], [-6.13, 5.344, 14.986], [1.29, 9.739, 14.86], [-1.784, 10.039, 14.932], [-4.344, 8.675, 14.947], [0.66, 0.769, 14.623], [-2.896, 12.533, 14.598], [2.592, 4.036, 14.851], [0.054, -0.704, 17.142], [1.871, 2.318, 17.002], [-0.82, 2.056, 17.254], [3.808, 5.673, 17.261], [1.03, 4.988, 17.438], [-1.749, 4.802, 17.244], [-4.419, 4.262, 17.094], [2.77, 8.715, 17.382], [0.016, 8.174, 17.276], [-2.606, 7.465, 17.088], [-5.282, 6.906, 17.225], [-0.746, 10.939, 17.273], [-3.476, 10.16, 17.265], [4.639, 7.44, 19.476], [0.092, 3.578, 19.476], [-2.621, 3.026, 19.476], [1.926, 6.889, 19.476], [-0.787, 6.337, 19.476], [-3.5, 5.785, 19.476], [-6.213, 5.233, 19.476], [1.047, 9.648, 19.476], [-1.666, 9.096, 19.476], [-4.379, 8.544, 19.476], [0.972, 0.819, 19.476], [-2.545, 11.855, 19.476], [2.805, 4.13, 19.476], [0.055, -0.836, 21.526], [1.888, 2.474, 21.526], [-0.825, 1.922, 21.526], [3.722, 5.785, 21.526], [1.009, 5.233, 21.526], [-1.704, 4.681, 21.526], [-4.417, 4.13, 21.526], [2.843, 8.544, 21.526], [0.13, 7.992, 21.526], [-2.583, 7.44, 21.526], [-5.296, 6.888, 21.526], [-0.749, 10.751, 21.526], [-3.462, 10.199, 21.526]]}, "structure_relaxed_by_DFT": {"cell_angstrom": [[6.381, 7.173, 0.0], [-8.064, 7.173, 0.0], [0.0, 0.0, 27.026]], "elements": ["W", "W", "Si", "Si", "W", "W", "Si", "Si", "W", "W", "W", "W", "Si", "Si", "W", "W", "W", "W", "Si", "Si", "W", "W", "Si", "Si", "W", "W", "W", "W", "Si", "Si", "W", "W", "W", "W", "Si", "Si", "W", "W", "Si", "Si", "W", "W", "W", "W", "Si", "Si", "W", "W", "W", "W", "Si", "Si", "W", "W", "Si", "Si", "W", "W", "W", "W", "Si", "Si", "W", "W", "Au", "Au", "Au", "Au", "Au", "Au", "Au", "Au", "Au", "Au", "Au", "Au", "Au", "Au", "Au", "Au", "Au", "Au", "Au", "Au", "Au", "Au", "Au", "Au", "Au", "Au", "Au", "Au", "Au", "Au", "Au", "Au", "Au", "Au", "Au", "Au", "Au", "Au", "Au", "Au", "Au", "Au", "Au", "Au", "Au", "Au", "Au", "Au", "Au", "Au", "Au", "Au"], "positions_angstrom": [[-4.353, 7.464, 5.5], [2.869, 7.464, 5.5], [0.559, 3.776, 5.663], [-0.282, 10.949, 5.663], [-1.621, 8.694, 5.99], [-0.779, 1.521, 5.99], [-3.872, 9.923, 5.598], [-3.03, 2.75, 5.598], [0.414, 6.308, 5.789], [-6.808, 6.308, 5.789], [2.89, 4.861, 6.21], [-4.333, 4.861, 6.21], [5.059, 6.233, 5.819], [-2.164, 6.233, 5.819], [-6.141, 9.03, 6.641], [1.081, 9.03, 6.641], [-2.36, 11.345, 7.206], [-1.519, 4.172, 7.206], [1.93, 6.823, 7.795], [-5.292, 6.823, 7.795], [-3.269, 8.324, 7.948], [3.953, 8.324, 7.948], [-4.627, 10.507, 8.071], [2.595, 10.507, 8.071], [-0.639, 6.922, 8.001], [-1.481, 14.095, 8.001], [1.049, 4.452, 8.242], [0.208, 11.625, 8.242], [-0.186, 2.312, 8.461], [-1.028, 9.485, 8.461], [3.961, 5.775, 8.833], [-3.261, 5.775, 8.833], [-6.0, 8.844, 9.463], [1.22, 8.844, 9.464], [-1.855, 12.341, 9.883], [-1.008, 5.172, 9.835], [-3.104, 10.182, 10.112], [-2.235, 3.005, 10.074], [2.609, 4.137, 10.274], [-4.633, 4.115, 10.25], [-1.459, 7.7, 10.335], [-0.566, 0.529, 10.326], [1.278, 6.324, 10.363], [-5.97, 6.3, 10.335], [-3.991, 7.803, 10.588], [3.274, 7.828, 10.573], [0.317, 3.35, 11.023], [-0.54, 10.488, 11.036], [4.125, 5.653, 11.689], [-3.16, 5.569, 11.672], [1.078, 1.259, 12.207], [0.303, 8.296, 12.069], [-4.847, 9.798, 12.187], [2.355, 9.778, 12.138], [1.815, 4.742, 12.665], [0.98, 11.732, 12.777], [-2.512, 8.315, 12.667], [4.841, 8.358, 12.638], [-0.48, 5.864, 12.337], [-1.196, 13.133, 12.42], [-2.507, 10.866, 12.679], [-1.688, 3.709, 12.667], [-4.983, 7.058, 12.931], [2.432, 7.233, 13.034], [4.326, 7.767, 15.201], [-0.166, 4.8, 14.868], [-2.467, 3.312, 14.936], [1.818, 6.735, 15.532], [-0.494, 7.669, 14.464], [-2.912, 6.158, 14.559], [-6.182, 5.428, 14.972], [1.27, 9.809, 14.786], [-1.788, 9.991, 14.91], [-4.387, 8.67, 14.974], [0.656, 0.909, 14.659], [-2.911, 12.485, 14.558], [2.601, 4.037, 14.878], [0.063, -0.678, 17.071], [1.86, 2.386, 17.023], [-0.831, 2.077, 17.185], [3.806, 5.719, 17.203], [1.012, 5.068, 17.385], [-1.768, 4.832, 17.195], [-4.434, 4.301, 16.994], [2.752, 8.75, 17.288], [0.033, 8.202, 17.188], [-2.595, 7.51, 17.068], [-5.279, 6.95, 17.177], [-0.758, 10.961, 17.212], [-3.473, 10.216, 17.208], [4.639, 7.474, 19.358], [0.092, 3.611, 19.358], [-2.621, 3.059, 19.358], [1.926, 6.922, 19.358], [-0.787, 6.37, 19.358], [-3.5, 5.818, 19.358], [-6.213, 5.266, 19.358], [1.047, 9.681, 19.358], [-1.666, 9.129, 19.358], [-4.38, 8.577, 19.358], [0.971, 0.852, 19.358], [-2.546, 11.888, 19.358], [2.805, 4.163, 19.358], [0.054, -0.803, 21.408], [1.888, 2.508, 21.408], [-0.825, 1.956, 21.408], [3.722, 5.818, 21.408], [1.009, 5.266, 21.408], [-1.704, 4.715, 21.408], [-4.417, 4.163, 21.408], [2.843, 8.577, 21.408], [0.13, 8.025, 21.408], [-2.583, 7.474, 21.408], [-5.296, 6.922, 21.408], [-0.749, 10.784, 21.408], [-3.462, 10.233, 21.408]]}, "work_of_adhesion_is_capped": "The calculated work to part is larger than the metal's own work of cohesion, so the work of adhesion is the latter. The work to part is the interface's, and a margin of under about 0.1 J/m² doesn't settle which would break first.", "notes_on_the_results": {"warnings": ["The first layer's atoms have moved sideways against one another by 0.5 Å in rms, so that layer has turned or rearranged under the rest of the film, and the results are for that structure. In PET-MAD this placing takes 2.28 J/m² to part, against a median of 2.29 for all 16.", "The ceramic's top, from which the height is taken, is at its highest W, and 0.22 Å above the bare face's. Of the atoms in its outer 1 Å, 3 of 8 W have risen by 0.12 to 0.22 Å and 2 of 6 Si have sunk by 0.38 to 0.53 Å. The rest have kept their heights within 0.1 Å."]}, "run_times": ["search of a film's placings with PET-MAD (116 atoms): 141 s on 16 vCPUs (AMD EPYC).", "r²SCAN+rVV10 relaxation of a slab, 5 runs (52 to 116 atoms): 91 to 1,121 s each on 16 vCPUs (AMD EPYC, Intel Xeon)."]}